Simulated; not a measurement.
{"formula": "Ca4Ni2Zn3", "space_group": "C2/m", "property": "relaxed structure and formation energy", "method": {"name": "r²SCAN", "program": "dft", "known_error": "On alloys and other crystals with few anions or none in our tests, it missed measured formation enthalpies by 0.05 eV per atom and volumes by 1.5% on average. Its competing phases and elements may have used any of our builds. Put on one zero, their energies agreed within 0.13 meV per atom in nine of ten, but about one magnetic run in fifty ended in another state."}, "notes": ["A learned potential took the relaxation's first steps, and DFT finished it. No distortion of lower symmetry was looked for, except any that an order of spins or orbitals brings, so the crystal may be unstable against one.", "The hull is built from a list of measured and predicted phases of these elements, in the same method. Most of those were relaxed by a learned potential and then loosely by DFT, which in a few left the potential's cell as it was.", "In our tests the cohesive energies of 22 transition metals missed by 0.4 eV per atom on average, and a compound carries its elements' errors in proportion.", "The states at the Fermi level are averaged over about 0.1 eV.", "A label such as Ca1 counts that element's sites, in the structure's order.", "The formation energy is relative to fcc Ca, ferromagnetic fcc Ni and hcp Zn.", "Our list of phases has no other structure of this formula, so none was compared."], "structure": {"cell": {"a": 15.442, "b": 3.921, "c": 7.085, "beta": 109.49}, "sites": [["Ca", "4i", 0.2306, 0, 0.1894], ["Ca", "4i", 0.4253, 0, 0.628], ["Ni", "4i", 0.4127, 0, 0.0481], ["Zn", "2a", 0, 0, 0], ["Zn", "4i", 0.0978, 0, 0.7523]], "relaxed_in": "r²SCAN", "before_relaxation": {"source": "a calculated one from the Alexandria database", "space_group": "C2/m", "cell": {"a": 15.701, "b": 3.917, "c": 7.152, "beta": 109.87}, "sites": [["Ca", "4i", 0.2303, 0, 0.191], ["Ca", "4i", 0.4262, 0, 0.6311], ["Ni", "4i", 0.4097, 0, 0.045], ["Zn", "2a", 0, 0, 0], ["Zn", "4i", 0.0992, 0, 0.7444]]}}, "values": {"formation_energy_eV_per_atom": -0.21, "energy_above_hull_meV_per_atom": 13, "cohesive_energy_eV_per_atom": 2.66, "band_gap_eV": 0.0, "states_at_fermi_level_per_eV_per_atom": 0.51, "unenhanced_sommerfeld_coefficient_mJ_per_K2_per_mol_of_atoms": 1.2, "density_g_per_cm3": 3.89, "volume_Å3_per_atom": 22.47, "magnetic_order": "none", "dimensions_of_bonding": 3, "is_polar": false, "nearest_neighbours_Å": {"Ni–Zn": 2.45, "Ca–Ni": 2.77}, "neighbours": {"Ca1": "3 Ni (2 at 3.02 and 1 at 3.28 Å), 4 Zn (1 at 3.09, 2 at 3.21 and 1 at 3.36 Å) and 5 Ca (3 at 3.53 and 2 at 3.66 Å)", "Ca2": "2 Ni at 2.77 and 3.05 Å, 6 Zn (2 at 3.18, 2 at 3.19 and 2 at 3.25 Å) and 4 Ca (1 at 3.38, 1 at 3.53 and 2 at 3.66 Å)", "Ni": "4 Zn (2 at 2.45 and 2 at 2.47 Å), 5 Ca at 2.77 to 3.28 Å and 1 Ni at 2.99 Å", "Zn1": "4 Ni at 2.47 Å, 2 Zn at 2.67 Å and 6 Ca (4 at 3.18 and 2 at 3.36 Å) [distorted icosahedron]", "Zn2": "2 Ni at 2.45 Å, 1 Zn at 2.67 Å and 7 Ca at 3.09 to 3.25 Å"}, "lowest_mixture_of_other_formulas": [{"formula": "Ca3NiZn2", "space_group": "Pnma", "share_of_atoms": 0.667, "formation_energy_eV_per_atom": -0.213, "structure_is_from": "Alexandria"}, {"formula": "Ca2Ni2Zn3", "space_group": "C2/m", "share_of_atoms": 0.194, "formation_energy_eV_per_atom": -0.274, "structure_is_from": "OQMD"}, {"formula": "Ca2Ni2Zn", "space_group": "Immm", "share_of_atoms": 0.139, "formation_energy_eV_per_atom": -0.2, "structure_is_from": "OQMD"}], "energy_above_that_mixture_meV_per_atom": 13}, "notes_on_the_results": {"notes": ["The relaxed crystal is itself among the listed phases, one from Alexandria.", "No lower state came from starting with parallel or opposed spins."]}, "run_times": {"relaxation_and_ground_state": ["The learned potential PET-OMat, first guess at the structure, which DFT may not use (9 atoms): 11 s on 4 vCPUs (AMD EPYC).", "r²SCAN single point, 3 runs (9 atoms): from 15 s (192 k-points, light settings) to 21 s (48 k-points, spin-polarised) on 4 vCPUs (AMD EPYC), summing to 52 s.", "r²SCAN single point, 9 runs: from 9 s (9 atoms, 160 k-points, spin-polarised, light settings) to 19 s (18 atoms, 80 k-points, spin-polarised, light settings) on 16 vCPUs (AMD EPYC), summing to 2.1 min.", "r²SCAN relaxation, 2 runs (9 atoms): 16 s (200 k-points, 5 steps) and 20 s (450 k-points, 4 steps) on 16 vCPUs (AMD EPYC).", "r²SCAN single point with band energies (9 atoms, 240 k-points, bands at 333 k-points): 17 s on 16 vCPUs (AMD EPYC).", "Together these used 53 vCPU-minutes."]}}